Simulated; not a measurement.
{"formula": "BiO(IO3)", "space_group": "Pca2_1", "property": "relaxed structure and ground state", "method": {"name": "vdW-DF-cx", "program": "VASP 6.6.1", "in_general": "The crystal is relaxed with density functional theory in VASP, a plane-wave PAW code, using vdW-DF-cx, a nonlocal van der Waals functional, with spin. DFT starts from a learned potential's guess (PET-MAD or PET-OMat) where that lies near the starting structure, and from the starting structure too where the guess goes far. A few collinear magnetic orders are tried wherever a moment survives, and the relaxation keeps the starting symmetry unless such an order lowers it. All this is at 0 K, for perfectly ordered crystals, without zero-point energy, spin–orbit coupling or a Hubbard U. VASP gives the energies, forces and stresses, and our own optimiser moves the atoms and the cell, with the stress corrected for the finite cutoff.", "caveats": ["Spin–orbit coupling, which is left out, may narrow this gap. In our tests on 266 insulators with bismuth, pooled over methods from PBE and r²SCAN to hybrids and G₀W₀, it took 0.45 eV off the gap in the median, and up to 1.7."]}, "structure": {"cell": {"a": 5.615, "b": 11.001, "c": 5.694}, "sites": [["Bi", "4a", 0.0132, 0.1112, 0], ["I", "4a", 0.0005, 0.3699, 0.4797], ["O", "4a", 0.1142, 0.218, 0.3918], ["O", "4a", 0.1546, 0.6996, 0.2359], ["O", "4a", 0.2427, -0.001, 0.74], ["O", "4a", 0.2377, 0.4337, 0.1386]], "relaxed_in": "vdW-DF-cx", "starting_structure": "a measured one from the Crystallography Open Database", "before_relaxation": {"space_group": "Pca2_1", "cell": {"a": 5.658, "b": 11.039, "c": 5.748}, "sites": [["Bi", "4a", 0.0209, 0.1104, 0], ["I", "4a", 0.0023, 0.3671, 0.4755], ["O", "4a", 0.1206, 0.2196, 0.3801], ["O", "4a", 0.152, 0.7021, 0.2179], ["O", "4a", 0.2336, 0.0032, 0.7279], ["O", "4a", 0.2474, 0.4328, 0.1276]]}}, "values": {"volume_Å3_per_atom": 14.65, "density_g_per_cm3": 7.55, "formation_energy_eV_per_atom": -0.852, "band_gap_eV": 2.23, "least_direct_gap_eV": 2.45, "magnetic_order": "none"}, "measured": ["Measured at an unlisted temperature: a = 5.658 Å, b = 11.039 Å and c = 5.748 Å (Nguyen et al., Journal of the American Chemical Society, 2011; COD 4106584). The relaxed volume is 2.0% smaller. In the measured cell, the relaxed fractional coordinates put every atom within 0.08 Å of its measured place."], "notes_on_the_results": {"notes": ["Relaxed BiO(IO₃): space group Pca2_1, 24 atoms in the primitive cell, 14.65 Å³ per atom, 7.55 g/cm³", "Neighbours: Bi has 7 O at 2.30 to 2.74 Å [1 more O at 3.19 Å]. I has 5 O (3 at 1.86, 1 at 2.46 and 1 at 2.51 Å) [IO₃ trigonal pyramid]. O1 has 1 I at 1.86 Å and 2 Bi at 2.48 and 2.58 Å. O2 has 1 I at 1.86 Å and 1 Bi at 2.74 Å (I–O–Bi 126°). O3 has 4 Bi (1 at 2.30, 2 at 2.32 and 1 at 2.44 Å). O4 has 2 I at 1.86 and 2.46 Å (135° apart). The shortest Bi–Bi distance is 3.72 Å.", "The strongest bonds, judged by their lengths, form layers, and the shortest contact between those is I–O at 2.70 Å.", "Formation energy: −0.852 eV per atom, from rhombohedral Bi (space group R-3m), solid I₂ (space group Cmce) and O₂ molecules.", "Magnetism: no moments survive from a start with parallel spins.", "Band gap (vdW-DF-cx): 2.23 eV, indirect, from a point near k = (0.39, 0.5, 0) to the zone-boundary point k = (0, 0.5, 0). The least direct gap is 2.45 eV, at a point near k = (0.06, 0.5, 0). Spin–orbit coupling, which is left out, may narrow this gap. In our tests on 266 insulators with bismuth, pooled over methods from PBE and r²SCAN to hybrids and G₀W₀, it took 0.45 eV off the gap in the median, and up to 1.7. Here k is in the reciprocal axes of the conventional cell."]}, "run_times": {"this_calculation": ["VASP, vdW-DF-cx single point (24 atoms, 18 k-points, spin-polarised, light settings): 6.2 min on 32 vCPUs (AMD EPYC).", "The learned potential PET-OMat, finite-difference Hessian to precondition DFT's relaxation, 2 runs (24 atoms): 10 to 11 s each on 4 vCPUs (AMD EPYC).", "VASP, vdW-DF-cx relaxation, 2 runs (24 atoms): 5.5 min (18 k-points, 4 steps) and 8.0 min (64 k-points, 3 steps) on 32 vCPUs (AMD EPYC).", "VASP, vdW-DF-cx single point with band energies (24 atoms, 24 k-points, bands at 152 k-points): 8.6 min on 32 vCPUs (AMD EPYC).", "Together these used 15 vCPU-hours."]}}